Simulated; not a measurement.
{"formula": "Ca5Pd2", "space_group": "C2/c", "property": "orbital make-up of the electronic states", "method": {"name": "r²SCAN, with Löwdin's projections of the states", "program": "our DFT code", "known_error": "In our tests on 61 crystals, our DFT code and VASP agreed within 0.05 eV on a centre and 1 point on a share nine times in ten, but another choice of orbitals often changes a share by 10 to 60% of itself, and typically moves a centre by 0.1 eV, or by 0.3 for an early metal's d and 0.7 for a metal's p."}, "notes": ["Our DFT code projects the states on free atoms' orbitals, made orthogonal by Löwdin's method, and our own script averages over energy, so counts and shares are approximate.", "A shell's centre is the mean energy of the middle 80% of its filled states, over all its element's atoms, and its marks are the means around their 10% and 90% points. Its count includes its share of the bonds, so a formally empty shell has one too.", "Energies are from the Fermi level, and states are counted down to −12 eV. A shell may have gaps between its marks, so its centre is a mean and needn't be a level. Weight in a distant band can pull a mark far out, and the centre too.", "Densities of states are of both spins, and are converged to about 5%, except beside narrow peaks and in dips. Those at the Fermi level are averaged over about 0.1 eV, so beside a steep edge they take in its tail.", "The empty d shell of Ca is projected on for the shares, and not for the counts.", "The d shell of Ca is wide enough to take in part of the neighbours' states, so its weight at the Fermi level can be too high."], "caution": "Some of these results are doubtful; see the notes after them.", "values": {"filled_shells": {"Pd 4d": {"electrons_per_atom": 9.7, "centre_eV": -3.03, "lower_mark_eV": -3.3, "upper_mark_eV": -2.8}}, "states_at_the_fermi_level_per_eV_per_atom": 0.57, "mean_states_per_eV_per_atom_in_ranges_from_the_fermi_level": {"−1.5 to 0 eV": 0.48, "−0.3 to 0 eV": 0.45, "0 to 0.3 eV": 0.63, "0 to 1.5 eV": 0.94}, "shares_at_the_fermi_level_percent": {"Ca 3d": 55, "Pd 4d": 4, "the rest": 41}, "states_at_the_fermi_level_per_eV_per_atom_of_its_element": {"Ca 3d": 0.44, "Pd 4d": 0.071}}, "structure": {"cell": {"a": 16.54, "b": 6.696, "c": 7.668, "beta": 97.27}, "sites": [["Ca", "4e", 0, 0.0743, 0.25], ["Ca", "8f", 0.091, 0.3943, 0.9169], ["Ca", "8f", 0.2163, 0.079, 0.3201], ["Pd", "8f", 0.1109, 0.2099, 0.5818]], "relaxed_in": "r²SCAN", "starting_structure": "a calculated one from the Materials Project"}, "ground_state": {"method": "r²SCAN", "program": "our DFT code", "energy_above_hull_meV_per_atom": 0, "magnetic_order": "none"}, "notes_on_the_results": {"notes": ["Within 1.5 eV of the Fermi level the density of states, per eV and atom and averaged over about 0.1 eV, is highest (1.29) at +1.10 eV. Within 1.5 eV of the Fermi level it is lowest (0.36) at −0.95 eV.", "The rest of the states lies in shells that aren't named, such as most elements' outer s, or in no orbital, as between the atoms. At the Fermi level it is so large that the named shells are a poor description. Most metals' empty p shells aren't projected on, so their neighbours' counts and shares take in part of that weight."]}, "run_times": {"this_property": ["Our DFT code, r²SCAN single point with density of states, 2 runs (14 atoms, 180 k-points, 1,089-point k-mesh for the density of states): 64 to 70 s each on 16 vCPUs (AMD EPYC).", "Of these, the runs added for the analysis of the shells (methods run: r²SCAN) used 17 vCPU-minutes.", "Of these, the runs added for the analysis of the Fermi level (methods run: r²SCAN) used 19 vCPU-minutes.", "A calculation may also rest on runs that weren't added for it."]}}